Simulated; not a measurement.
{"formula": "YPd3", "space_group": "P6_3/mmc", "property": "plasma frequency and Fermi velocity", "method": {"name": "r²SCAN", "program": "The DFT code and BoltzTraP2 26.3.1", "known_error": "In our tests on 28 metals, its plasma frequencies missed the measured ones by 13% in the median and were mostly too high, most of all in the magnets Fe and FeSn, at 1.7 and 2.6 times the measured."}, "notes": ["BoltzTraP2 interpolated the bands from 128 irreducible k-points. The sums over the Fermi surface are at 300 K, without spin–orbit coupling. The plasma frequency is Drude's, unscreened. All electrons are taken to have one mean free path λ, which isn't calculated. Correlations that make electrons heavier are left out."], "structure": {"cell": {"a": 5.845, "c": 4.684}, "sites": [["Y", "2c", "1/3", "2/3", 0.25], ["Pd", "6h", 0.8387, 0.6774, 0.25]], "relaxed_in": "r²SCAN", "starting_structure": "a calculated one from the Alexandria database"}, "values": {"plasma_frequency_eV": 3.66, "rms_fermi_velocity_1e5_m_per_s": 5.61, "resistivity_times_mean_free_path_1e-16_ohm_m2": 22.3, "lowest_plasma_frequency_eV": 3.44, "highest_plasma_frequency_eV": 4.06, "resistivity_times_mean_free_path_along_best_axis_1e-16_ohm_m2": 17.2, "resistivity_times_mean_free_path_along_worst_axis_1e-16_ohm_m2": 26.2}, "ground_state": {"method": "r²SCAN", "program": "dft", "energy_above_hull_meV_per_atom": 27, "magnetic_order": "none"}, "notes_on_the_results": {"notes": ["The plasma frequency is 3.44 eV in the ab plane and 4.06 along c, with a root mean square of 3.66. On their own k-mesh, these sums have 0.28 states per eV and atom at the Fermi level.", "The resistivity times λ is 26.2 × 10⁻¹⁶ Ω m² in the ab plane and 17.2 along c, with a harmonic mean of 22.3.", "The remaining notes are on the crystal's structure and ground state.", "The crystal lies 27 meV per atom above another structure of this formula, a measured one (COD 1522384) in space group Pm-3m."]}, "run_times": {"this_property": ["r²SCAN single point with band energies, 2 runs (8 atoms, 441 k-points): 21 s (bands at 60 k-points) and 29 s (bands at 128 k-points) on 4 vCPUs (Intel Xeon).", "r²SCAN single point with band energies (8 atoms, 441 k-points, bands at 320 k-points): 27 s on 16 vCPUs (Intel Xeon).", "BoltzTraP2, band interpolation and Boltzmann transport, 2 runs (8 atoms, 5 bands): 5 s (60 irreducible k-points) and 5 s (128 irreducible k-points) on 4 vCPUs (Intel Xeon).", "Together these used 11 vCPU-minutes."]}}